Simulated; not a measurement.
{"formula": "NaCuThSe3", "space_group": "Cmcm", "property": "relaxed structure and formation energy", "method": {"name": "r²SCAN+rVV10", "program": "our DFT code"}, "notes": ["A learned potential took the relaxation's first steps, and DFT finished it. No distortion of lower symmetry was looked for, except any that an order of spins or orbitals brings, so the crystal may be unstable against one.", "The values with spin–orbit coupling rest on a further run, with no atom moved. All the others leave it out. In our tests on ThN and ThTe, the coupling raised the formation energy by 0.01 eV per atom in our DFT code, but by 0.06 and 0.03 in VASP.", "The hull is built from a list of measured and predicted phases of these elements, in the same method. Most of those were relaxed by a learned potential and then loosely by DFT, which in a few left the potential's cell as it was.", "In our tests the cohesive energies of 22 transition metals missed by 0.4 eV per atom on average, and a compound carries its elements' errors in proportion.", "In our tests the cohesive energies of Th to Cm missed by up to 1 eV per atom.", "A label such as Se1 counts that element's sites, in the structure's order.", "The formation energy is relative to bcc Na, fcc Cu, fcc Th and trigonal Se.", "Our list of phases has no other structure of this formula, so none was compared.", "Thorium has no stable isotope, so this crystal is radioactive.", "r²SCAN+rVV10 puts Cu's and Ag's filled d levels too high, so such a compound's gap is typically 0.6 to 1.1 eV too narrow, and can close."], "structure": {"cell": {"a": 4.124, "b": 13.256, "c": 10.876}, "sites": [["Na", "4c", 0, 0.2463, 0.25], ["Cu", "4c", 0, 0.526, 0.25], ["Th", "4a", 0, 0, 0], ["Se", "4c", 0, 0.9176, 0.25], ["Se", "8f", 0, 0.3596, 0.5756]], "relaxed_in": "r²SCAN+rVV10", "before_relaxation": {"source": "a calculated one from the Alexandria database", "space_group": "Cmcm", "cell": {"a": 4.152, "b": 13.675, "c": 10.927}, "sites": [["Na", "4c", 0, 0.2443, 0.25], ["Cu", "4c", 0, 0.5244, 0.25], ["Th", "4a", 0, 0, 0], ["Se", "4c", 0, 0.9181, 0.25], ["Se", "8f", 0, 0.3633, 0.5746]]}}, "values": {"formation_energy_eV_per_atom": -1.436, "energy_above_hull_meV_per_atom": 2, "cohesive_energy_eV_per_atom": 4.72, "band_gap_eV": 1.84, "gap_is_direct": true, "least_direct_gap_eV": 1.84, "density_g_per_cm3": 6.21, "volume_Å3_per_atom": 24.78, "magnetic_order": "none", "formation_energy_with_spin_orbit_eV_per_atom": -1.434, "band_gap_with_spin_orbit_eV": 1.79, "least_direct_gap_with_spin_orbit_eV": 1.83, "dimensions_of_bonding": 3, "is_polar": false, "nearest_neighbours_Å": {"Cu–Se": 2.43, "Th–Se": 2.9, "Na–Se": 3.07}, "neighbours": {"Na": "6 Se (2 at 3.07 and 4 at 3.13 Å) [NaSe₆ trigonal prism]", "Cu": "4 Se (2 at 2.43 and 2 at 2.51 Å) and 4 Th at 3.43 Å [CuSe₄ tetrahedron, angles 103 to 111°]", "Th": "6 Se (4 at 2.90 and 2 at 2.93 Å) and 4 Cu at 3.43 Å [ThSe₆ octahedron]", "Se1": "2 Cu at 2.51 Å (110° apart), 2 Th at 2.93 Å and 2 Na at 3.07 Å", "Se2": "1 Cu at 2.43 Å, 2 Th at 2.90 Å and 2 Na at 3.13 Å"}, "shortest_distances_of_other_pairs_Å": {"Na–Cu": 3.57}, "lowest_mixture_of_other_formulas": [{"formula": "Na2ThSe3", "space_group": "C2/m", "share_of_atoms": 0.5, "formation_energy_eV_per_atom": -1.76, "structure_is_from": "Alexandria"}, {"formula": "Cu2Th3Se7", "space_group": "P6_3", "share_of_atoms": 0.333, "formation_energy_eV_per_atom": -1.596, "structure_is_by_analogy": true}, {"formula": "Cu3Se2", "space_group": "P-42_1m", "share_of_atoms": 0.139, "formation_energy_eV_per_atom": -0.182, "structure_is_from": "the Materials Project"}, {"formula": "Cu", "share_of_atoms": 0.028}], "energy_above_that_mixture_meV_per_atom": 2}, "notes_on_the_results": {"notes": ["Through its 6 Se, Na shares faces with 2 Na, edges with 3 Cu and 2 Th, and corners with 2 Cu and 8 Th. Through its 4 Se, Cu shares edges with 3 Na and 4 Th, and corners with 2 Na and 2 Cu (Cu–Se–Cu 110°). Through its 6 Se, Th shares edges with 2 Na, 4 Cu and 2 Th, and corners with 8 Na and 2 Th (Th–Se–Th 136°).", "No moments survive from a start with parallel spins.", "The band gap is direct, at the zone-boundary point k = (0, 1, 0). The valence bands are as high at Γ, to within 0.01 eV. Here k is in the reciprocal axes of the conventional cell."], "on_the_method": {"known_error": "On compounds with a large volume per atom in our tests, it missed measured formation enthalpies by 0.06 eV per atom and volumes by 1.7% on average. Its competing phases and elements may have used any of our builds. Put on one zero, their energies agreed within 0.13 meV per atom in nine of ten, but about one magnetic run in fifty ended in another state."}}, "run_times": {"relaxation_and_ground_state": ["The learned potential PET-MAD, first guess at the structure, which DFT may not use (12 atoms): 12 s on 4 vCPUs (AMD EPYC).", "Our DFT code, r²SCAN+rVV10 single point, 3 runs (12 atoms): from 17 s (24 k-points) to 27 s (48 k-points, spin-polarised) on 4 vCPUs (Intel Xeon), summing to 70 s.", "Our DFT code, r²SCAN+rVV10 relaxation (12 atoms, 48 k-points, 7 steps): 13 s on 16 vCPUs (Intel Xeon).", "Our DFT code, r²SCAN+rVV10 single point with band energies (12 atoms, 48 k-points, bands at 52 k-points): 12 s on 16 vCPUs (Intel Xeon).", "Our DFT code, r²SCAN+rVV10 single point with band energies (12 atoms, 48 k-points, bands at 11 k-points): 24 s on 4 vCPUs (Intel Xeon).", "Our DFT code, r²SCAN+rVV10+SOC single point with band energies (12 atoms, 24 k-points, bands at 11 k-points): 34 s on 16 vCPUs (Intel Xeon).", "Together these used 23 vCPU-minutes."]}}